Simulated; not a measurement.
{"material": "amorphous Ta₁O₁.₅₂N₀.₆₅ on GaN", "family": "amorphous insulators on GaN and silicon carbide", "design": {"channel": "GaN", "host": "Ta", "guest": null, "share": 0.2, "nitrogen": 0.3}, "what": "one cell of amorphous Ta₁O₁.₅₂N₀.₆₅", "formula": "Ta31N21O46", "method": "Quenched from the melt with the learned potential PET-MAD, which also gave the vibrations, and relaxed with its cell in r²SCAN (our DFT code). The gap with vibrations is from one snapshot, so its difference from the gap at rest is noisy. A gap is at Γ. It passes over one filled level for every 20 anions, and up to as many empty ones that are spread over fewer than ten atoms. The optical permittivity is from r²SCAN in VASP.", "check_against_measurements": {"summary": "Barriers for holes were compared with 18 photoemission values from three groups, mostly of simple oxides on GaN. A change of insulator within one group's values was 0.63 eV off, against 1.03 eV for predicting no change, but among the metal oxides alone it was hardly better than predicting no change. Barriers for electrons failed the same check (1.6 eV off, no better than no change), and oxynitrides, the interface's own dipole and the other properties are unchecked.", "properties": {"barrier for holes": {"bar": "missed, with an error in a change of 0.63 eV, where 0.5 was allowed and predicting no change gives 1.03", "least_change_taken_as_resolved": "0.65 eV"}}, "failed": {"barrier for electrons": "an error in a change of 1.63 eV, against a bar of 0.50 and 1.60 for predicting no change"}}, "known_limit": "Against 12 measured cases on GaN and SiC, ten of this method's conduction edges were within about 0.8 eV, as often high as low. MgO's was about 3 eV too low, and that of an oxide of Al and Ti 1.5 eV too high. So a change in the barrier for electrons between insulators was no better than predicting none.", "caveats": ["By our own rule, a cell is partly crystallised if its cations' strongest Bragg peak is over half a perfect crystal's. Glassy ones have 0.15 to 0.4 of it, and some lie between.", "The hybrid's gaps of these glasses can miss those of real films by about 2 eV either way. Silica's is 9.9 eV against a measured 8.9 (Afanas'ev and Stesmans, 2000), and MgO's barriers on GaN are 2.3 eV for holes and 0.1 for electrons, against a measured 1.2 and 2.8 (Supardan and colleagues, 2019)."], "quench_ps": 13.8, "partly_crystallised": false, "density_g_cm3": 8.179, "optical_permittivity_zz": 5.463, "gap_ev": {"r2scan": 3.045, "hse06": 3.872, "dielectric_dependent_pbe0": 4.095, "dielectric_dependent_pbe0_with_vibrations": 3.76}, "cations": {"Ta": {"anions_around": 5.871, "median_bond_angstrom": 2.016}}, "largest_force_left_ev_angstrom": 0.015, "structure_from_learned_potential": {"lattice_angstrom": [[11.105, 0.0, 0.0], [0.0, 11.105, 0.0], [0.0, 0.0, 11.105]], "sites_fractional": [["N", 0.1382, 0.84, 0.2488], ["Ta", 0.4934, 0.6457, 0.4672], ["Ta", 0.6964, 0.0627, 0.1045], ["Ta", 0.3018, 0.7726, 0.3057], ["N", 0.768, 0.1081, 0.5485], ["O", 0.5742, 0.0832, 0.9907], ["O", 0.7188, 0.9284, 0.3688], ["Ta", 0.4356, 0.6328, 0.8113], ["Ta", 0.1729, 0.1753, 0.7102], ["O", 0.502, 0.4875, 0.7534], ["O", 0.2672, 0.2734, 0.4548], ["N", 0.9086, 0.2399, 0.3998], ["Ta", 0.1019, 0.2729, 0.0642], ["Ta", 0.7972, 0.2861, 0.9137], ["N", 0.1741, 0.8255, 0.7252], ["O", 0.7091, 0.6384, 0.0995], ["O", 0.5793, 0.9903, 0.2036], ["O", 0.8391, 0.0875, 0.9573], ["Ta", 0.6429, 0.5034, 0.1956], ["O", 0.7964, 0.4231, 0.2205], ["Ta", 0.2743, 0.9226, 0.8428], ["Ta", 0.8749, 0.2577, 0.6004], ["O", 0.6662, 0.7851, 0.7811], ["O", 0.9003, 0.4226, 0.586], ["N", 0.4241, 0.4613, 0.4946], ["O", 0.4987, 0.5211, 0.0934], ["O", 0.3303, 0.4298, 0.2431], ["O", 0.7208, 0.1588, 0.2756], ["N", 0.3093, 0.6485, 0.431], ["Ta", 0.971, 0.5681, 0.5175], ["O", 0.5992, 0.5659, 0.3367], ["O", 0.3933, 0.1708, 0.3075], ["Ta", 0.0876, 0.2741, 0.4066], ["O", 0.1164, 0.0469, 0.8276], ["N", 0.2722, 0.675, 0.1536], ["O", 0.0055, 0.6063, 0.1155], ["Ta", 0.0531, 0.9874, 0.2319], ["O", 0.9628, 0.9665, 0.3772], ["O", 0.6371, 0.2617, 0.8682], ["N", 0.3152, 0.5552, 0.9065], ["O", 0.8861, 0.2372, 0.7758], ["Ta", 0.4418, 0.3262, 0.3448], ["O", 0.2232, 0.8605, 0.987], ["O", 0.8003, 0.4553, 0.9206], ["N", 0.945, 0.3145, 0.0338], ["Ta", 0.2016, 0.4378, 0.832], ["O", 0.5408, 0.6783, 0.9361], ["O", 0.1019, 0.0959, 0.0719], ["Ta", 0.5939, 0.1456, 0.5695], ["O", 0.1573, 0.0923, 0.3416], ["O", 0.4916, 0.2392, 0.6911], ["Ta", 0.0168, 0.7599, 0.7724], ["N", 0.0689, 0.6833, 0.9156], ["O", 0.5604, 0.3519, 0.2282], ["O", 0.935, 0.8991, 0.8223], ["N", 0.1016, 0.4422, 0.4576], ["N", 0.4805, 0.7572, 0.3183], ["N", 0.5611, 0.2814, 0.4681], ["Ta", 0.5178, 0.1342, 0.8319], ["N", 0.4234, 0.701, 0.6369], ["N", 0.5835, 0.0227, 0.7237], ["N", 0.4903, 0.0317, 0.4824], ["O", 0.1647, 0.2666, 0.8809], ["O", 0.2169, 0.5599, 0.6748], ["Ta", 0.5457, 0.9141, 0.3543], ["Ta", 0.8204, 0.0629, 0.3873], ["Ta", 0.8701, 0.2707, 0.2148], ["Ta", 0.6965, 0.7441, 0.9654], ["N", 0.0505, 0.2061, 0.5956], ["Ta", 0.3314, 0.5234, 0.1009], ["O", 0.7063, 0.3164, 0.6433], ["N", 0.9939, 0.8888, 0.0739], ["Ta", 0.1111, 0.7517, 0.0867], ["N", 0.2532, 0.3383, 0.6926], ["Ta", 0.5686, 0.412, 0.6086], ["O", 0.3621, 0.9486, 0.2996], ["Ta", 0.9462, 0.5552, 0.9643], ["O", 0.9323, 0.6577, 0.6703], ["O", 0.8783, 0.605, 0.3987], ["Ta", 0.2565, 0.4422, 0.5479], ["N", 0.063, 0.2922, 0.2325], ["O", 0.8928, 0.0772, 0.1919], ["O", 0.0356, 0.4671, 0.844], ["O", 0.0923, 0.7001, 0.5134], ["O", 0.2657, 0.884, 0.4807], ["O", 0.2699, 0.0844, 0.6036], ["Ta", 0.9852, 0.0067, 0.9485], ["O", 0.6279, 0.5587, 0.5602], ["O", 0.7184, 0.8927, 0.0361], ["O", 0.8439, 0.6831, 0.9064], ["Ta", 0.55, 0.8512, 0.6855], ["Ta", 0.315, 0.0649, 0.4287], ["Ta", 0.2419, 0.7439, 0.5749], ["O", 0.7378, 0.2376, 0.0798], ["O", 0.1999, 0.4178, 0.0346], ["O", 0.3503, 0.0866, 0.8465], ["N", 0.4183, 0.8395, 0.8101], ["O", 0.5836, 0.8061, 0.5167]]}, "structure_after_r2scan": {"lattice_angstrom": [[11.272, -0.226, -0.411], [-0.226, 11.224, 0.031], [-0.411, 0.031, 10.674]], "sites_fractional": [["N", 0.1362, 0.8403, 0.2391], ["Ta", 0.5057, 0.6364, 0.4817], ["Ta", 0.6967, 0.0506, 0.1041], ["Ta", 0.2901, 0.759, 0.3192], ["N", 0.7725, 0.1065, 0.5498], ["O", 0.5661, 0.0638, 0.9855], ["O", 0.7225, 0.9199, 0.3708], ["Ta", 0.4421, 0.5931, 0.8062], ["Ta", 0.1919, 0.1901, 0.7122], ["O", 0.5204, 0.4609, 0.7711], ["O", 0.2616, 0.3113, 0.4473], ["N", 0.9144, 0.2254, 0.4014], ["Ta", 0.0894, 0.2795, 0.0699], ["Ta", 0.7912, 0.2754, 0.8926], ["N", 0.1599, 0.857, 0.712], ["O", 0.7098, 0.6257, 0.0956], ["O", 0.572, 0.9771, 0.2022], ["O", 0.8203, 0.0738, 0.9442], ["Ta", 0.6454, 0.5122, 0.2116], ["O", 0.7915, 0.413, 0.2273], ["Ta", 0.2621, 0.94, 0.8346], ["Ta", 0.8789, 0.2501, 0.6], ["O", 0.6553, 0.8181, 0.7964], ["O", 0.8758, 0.4155, 0.5596], ["N", 0.4394, 0.4591, 0.4946], ["O", 0.49, 0.5544, 0.1345], ["O", 0.3299, 0.4027, 0.2334], ["O", 0.7218, 0.1466, 0.2722], ["N", 0.2939, 0.6393, 0.4606], ["Ta", 0.9575, 0.5668, 0.5239], ["O", 0.6289, 0.585, 0.3574], ["O", 0.3977, 0.1672, 0.3442], ["Ta", 0.0872, 0.2934, 0.4214], ["O", 0.1206, 0.0573, 0.8235], ["N", 0.2527, 0.6665, 0.1626], ["O", 0.0013, 0.615, 0.0886], ["Ta", 0.0476, 0.9839, 0.2212], ["O", 0.9715, 0.962, 0.3789], ["O", 0.6169, 0.2695, 0.8849], ["N", 0.3324, 0.5276, 0.9259], ["O", 0.9064, 0.213, 0.7829], ["Ta", 0.4469, 0.3292, 0.3574], ["O", 0.2382, 0.8517, 0.9798], ["O", 0.8111, 0.4433, 0.8934], ["N", 0.9318, 0.2983, 0.0287], ["Ta", 0.1952, 0.44, 0.8407], ["O", 0.5321, 0.6831, 0.9277], ["O", 0.0881, 0.103, 0.0715], ["Ta", 0.6027, 0.1345, 0.569], ["O", 0.1687, 0.0796, 0.3278], ["O", 0.4939, 0.2372, 0.6714], ["Ta", 0.0037, 0.7713, 0.7271], ["N", 0.0562, 0.7017, 0.8817], ["O", 0.5559, 0.362, 0.2357], ["O", 0.9297, 0.9099, 0.784], ["N", 0.097, 0.4561, 0.477], ["N", 0.4654, 0.7401, 0.3305], ["N", 0.5917, 0.288, 0.4723], ["Ta", 0.5137, 0.1421, 0.8317], ["N", 0.4512, 0.6955, 0.65], ["N", 0.5959, 0.0392, 0.7309], ["N", 0.5027, 0.0034, 0.494], ["O", 0.1662, 0.2723, 0.8864], ["O", 0.2667, 0.5795, 0.7045], ["Ta", 0.5483, 0.8983, 0.3536], ["Ta", 0.8313, 0.0516, 0.3865], ["Ta", 0.8614, 0.2689, 0.2113], ["Ta", 0.6929, 0.7452, 0.9661], ["N", 0.0546, 0.2185, 0.6037], ["Ta", 0.3252, 0.5253, 0.111], ["O", 0.7256, 0.3013, 0.69], ["N", 0.9954, 0.8943, 0.0455], ["Ta", 0.1116, 0.7601, 0.0683], ["N", 0.2562, 0.3569, 0.6958], ["Ta", 0.5913, 0.3971, 0.6183], ["O", 0.3627, 0.9307, 0.2972], ["Ta", 0.94, 0.5687, 0.9289], ["O", 0.8873, 0.6603, 0.6527], ["O", 0.8993, 0.6178, 0.3806], ["Ta", 0.2657, 0.4688, 0.5415], ["N", 0.0548, 0.2994, 0.2402], ["O", 0.8836, 0.0623, 0.1915], ["O", 0.035, 0.4813, 0.8124], ["O", 0.0921, 0.6879, 0.5844], ["O", 0.268, 0.8689, 0.4849], ["O", 0.2684, 0.0956, 0.5873], ["Ta", 0.9718, 0.0164, 0.9207], ["O", 0.6397, 0.5526, 0.5853], ["O", 0.7249, 0.8826, 0.0586], ["O", 0.824, 0.6841, 0.8941], ["Ta", 0.5469, 0.8698, 0.673], ["Ta", 0.3121, 0.0424, 0.4239], ["Ta", 0.2678, 0.7554, 0.6195], ["O", 0.737, 0.2239, 0.0692], ["O", 0.1692, 0.4366, 0.0377], ["O", 0.3425, 0.1087, 0.8369], ["N", 0.3866, 0.8737, 0.7447], ["O", 0.603, 0.7967, 0.522]]}, "run_times": ["r²SCAN and HSE06 on the channel's crystal in our DFT code (4 atoms): 11 s on 16 vCPUs (Intel Xeon).", "melt, quench and vibrations of the glass with PET-MAD, 6 runs (98 atoms): 1,614 to 2,679 s each on 4 vCPUs (AMD EPYC).", "r²SCAN relaxation of the glass in our DFT code, 6 runs (98 atoms): 198 to 735 s each on 16 vCPUs (AMD EPYC, Intel Xeon).", "levels of the glass in our DFT code, once with HSE06 and twice with dielectric-dependent PBE0, 6 runs (98 atoms): 195 to 745 s each on 16 vCPUs (AMD EPYC, Intel Xeon).", "melt and quench of the insulator on the channel with PET-MAD, 10 runs (284 atoms): 784 to 1,603 s each on 16 vCPUs (AMD EPYC, Intel Xeon).", "r²SCAN relaxation of the stack in our DFT code, 10 runs (374 atoms): 345 to 766 s each on 16 vCPUs (AMD EPYC)."]}